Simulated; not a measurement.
{"formula": "CsAlTiO4", "space_group": "Imm2", "property": "spin–orbit splittings at the band edges", "method": {"name": "r²SCAN with spin–orbit coupling", "program": "dft", "known_error": "In our tests on 11 semiconductors with no atom heavier than tellurium, r²SCAN's split-off energies were typically 5% under the measured ones (in Carrier and Wei, arXiv:cond-mat/0403409), while its gaps are usually too narrow, and its spin splittings have had only one test against measurement (Sakano et al., arXiv:1205.3005)."}, "notes": ["The bands, and so the gap, were made self-consistent with spin–orbit coupling, with no atom moved.", "Coordinates of k are in the reciprocal axes of the conventional cell.", "The remaining notes are on the crystal's structure and ground state.", "In a wide-gap oxide of Ti, V, Nb, Ta, Mo or W, the gap in r²SCAN is typically 0 to 15% below the measured edge of absorption, by our tests."], "caution": "The crystal's structure or ground state is in some doubt; see the notes after the results.", "structure": {"cell": {"a": 5.753, "b": 8.971, "c": 9.985}, "sites": [["Cs", "2a", 0, 0, 0], ["Cs", "2b", 0, 0.5, 0.0989], ["Al", "4d", 0, 0.187, 0.3726], ["Ti", "4d", 0, 0.2961, 0.7126], ["O", "2a", 0, 0, 0.3426], ["O", "2b", 0, 0.5, 0.704], ["O", "4d", 0, 0.2258, 0.5451], ["O", "8e", 0.2468, 0.2728, 0.3]], "relaxed_in": "r²SCAN", "starting_structure": "a calculated one from the Materials Project"}, "values": {"r²SCAN_gap_without_the_coupling_eV": 4.51, "r²SCAN_gap_with_the_coupling_eV": 4.5, "valence_top_at": "zone-boundary point k = (0, 0.5, 0.5)", "conduction_bottom_at": "zone-boundary point k = (0.5, 0.5, 0.5)", "valence_spin_splitting_meV": 0, "valence_spin_splitting_coefficient_α_eV_Å": "under 0.05", "conduction_spin_splitting_meV": 0}, "ground_state": {"method": "r²SCAN", "program": "dft", "energy_above_hull_meV_per_atom": 13, "magnetic_order": "none"}, "notes_on_the_results": {"notes": ["Without the coupling, neither edge is a threefold level that lies clear of the other bands, so no split-off energy is given.", "Spins at the valence edge: the band's two branches lie within 1 meV of each other. Near the zone-boundary point k = (0, 0.5, 0.5) they have no splitting that is linear in k, or one with a coefficient under 0.05 eV Å. The fit gives about 0.011, which is too small to be resolved here.", "Spins at the conduction edge: the band's two branches lie within 1 meV of each other. The edge is a valley away from the k-points at which time reversal makes them meet, so it has no linear coefficient.", "The remaining notes are on the crystal's structure and ground state.", "The crystal lies 13 meV per atom above another structure of this formula, one built by analogy with a form of CsAlSiO₄, in space group Pna2_1."]}, "run_times": {"this_property": ["r²SCAN+SOC single point with band energies (14 atoms, 45 k-points, with a search for the band edges over many further k-points): 63 s on 16 vCPUs (Intel Xeon)."]}}